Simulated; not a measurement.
{"series": "Permittivity and gap: rutile TiO₂ with n times 2 Al for Ti and 1 O vacancy, in the lowest arrangement found, as a (101) film at 0% biaxial strain", "what_changes": "the share", "about": "These values are gathered from the members' own records, and the series may have further members that aren't given here. A pair of members is compared in the methods that have both. The methods disagree on it if two put it in opposite orders, each by more than any stated margin, and it's otherwise too close to tell if one is within that margin. Signs are counted likewise. A percentage is null where the mean size is within the margin. Agreement between methods doesn't show that they're right.", "quantities": [{"quantity": "1000 over the static permittivity normal to the film", "methods_and_checks": [{"for": ["n = 0"], "about": "DFT in VASP at 0 K, in small ordered cells, from structures that the learned potential PET-MAD proposed. Each functional has its own relaxations. A ferroelectric cell's permittivity is that of one frozen domain. So a dopant or strain that makes it more polar can lower it here, and yet raise it at room temperature, by bringing the Curie point nearer. No such permittivity has a check against measurements. Of the checks against measurements that bear on such cells, r²SCAN+rVV10 passed 1 and missed 3, as the members' records say. Undoped rutile TiO₂ is much too soft here. Its permittivity in r²SCAN+rVV10 is about 270 along a and 440 along c, against a measured 90 and 167 at room temperature, and 115 and 251 at 4 K (Samara and Peercy). So it probably turns polar too readily with strain or dopants. In PBEsol even the stress-free crystal distorts, by its vibration at (½, ½, ¼), which the real one doesn't."}, {"for": ["n = 1 in 16 formula units, Ti₁₄Al₂O₃₁", "n = 1 in 8 formula units, Ti₆Al₂O₁₅"], "about": "DFT in VASP at 0 K, in small ordered cells, from structures that the learned potential PET-MAD proposed. Each functional has its own relaxations. A ferroelectric cell's permittivity is that of one frozen domain. So a dopant or strain that makes it more polar can lower it here, and yet raise it at room temperature, by bringing the Curie point nearer. No such permittivity has a check against measurements. Of the checks against measurements that bear on such cells, r²SCAN+rVV10 passed 1 and missed 4, as the members' records say. It missed the check of changes with doping and alloying. A doped cell is one arrangement in one shape of cell, either of which can decide the sign of a change. Undoped rutile TiO₂ is much too soft here. Its permittivity in r²SCAN+rVV10 is about 270 along a and 440 along c, against a measured 90 and 167 at room temperature, and 115 and 251 at 4 K (Samara and Peercy). So it probably turns polar too readily with strain or dopants. In PBEsol even the stress-free crystal distorts, by its vibration at (½, ½, ¼), which the real one doesn't."}], "members": [{"member": "n = 0", "note": "Its own record lists a doubt.", "r²SCAN+rVV10": 2.6, "PBEsol": 1.4, "LDA": 3.4}, {"member": "n = 1 in 16 formula units, Ti₁₄Al₂O₃₁", "note": "By formal charges, its ions' shifts give a polarisation in µC/cm² of 7.6 in r²SCAN+rVV10, 10.4 in PBEsol and 7.9 in the LDA. Its own record lists a doubt.", "r²SCAN+rVV10": 1.5, "PBEsol": 4.0, "LDA": 3.0}, {"member": "n = 1 in 8 formula units, Ti₆Al₂O₁₅", "note": "As the cell repeats, its added Al atoms form endless sheets of sites under 4.7 Å apart. By formal charges, its ions' shifts give a polarisation in µC/cm² of 12.4 in r²SCAN+rVV10, 13.7 in PBEsol and 11.5 in the LDA.", "r²SCAN+rVV10": 17.0, "PBEsol": 14.9, "LDA": 17.1}], "agreement": {"margin": 0.4, "all methods": {"on_each_member's_sign": {"agree": 3, "disagree": 0}, "on_each_pair's_order": {"agree": 2, "disagree": 1}}, "PBEsol against r²SCAN+rVV10": {"on_each_member's_sign": {"agree": 3, "disagree": 0}, "on_each_pair's_order": {"agree": 2, "disagree": 1}, "mean_difference": -0.267, "mean_absolute_difference_as_percent_of_the_mean_size": 27.5, "mean_absolute_difference_in_changes_between_members_as_percent_of_their_mean_size": 29.7}, "LDA against r²SCAN+rVV10": {"on_each_member's_sign": {"agree": 3, "disagree": 0}, "on_each_pair's_order": {"agree": 2, "disagree": 0, "too_close_to_tell": 1}, "mean_difference": 0.8, "mean_absolute_difference_as_percent_of_the_mean_size": 11.4, "mean_absolute_difference_in_changes_between_members_as_percent_of_their_mean_size": 9.0}}}, {"quantity": "1000 over the mean static permittivity", "methods_and_checks": [{"for": ["n = 0"], "about": "DFT in VASP at 0 K, in small ordered cells, from structures that the learned potential PET-MAD proposed. Each functional has its own relaxations. A ferroelectric cell's permittivity is that of one frozen domain. So a dopant or strain that makes it more polar can lower it here, and yet raise it at room temperature, by bringing the Curie point nearer. No such permittivity has a check against measurements. Of the checks against measurements that bear on such cells, r²SCAN+rVV10 passed 1 and missed 3, as the members' records say. Undoped rutile TiO₂ is much too soft here. Its permittivity in r²SCAN+rVV10 is about 270 along a and 440 along c, against a measured 90 and 167 at room temperature, and 115 and 251 at 4 K (Samara and Peercy). So it probably turns polar too readily with strain or dopants. In PBEsol even the stress-free crystal distorts, by its vibration at (½, ½, ¼), which the real one doesn't."}, {"for": ["n = 1 in 16 formula units, Ti₁₄Al₂O₃₁", "n = 1 in 8 formula units, Ti₆Al₂O₁₅"], "about": "DFT in VASP at 0 K, in small ordered cells, from structures that the learned potential PET-MAD proposed. Each functional has its own relaxations. A ferroelectric cell's permittivity is that of one frozen domain. So a dopant or strain that makes it more polar can lower it here, and yet raise it at room temperature, by bringing the Curie point nearer. No such permittivity has a check against measurements. Of the checks against measurements that bear on such cells, r²SCAN+rVV10 passed 1 and missed 4, as the members' records say. It missed the check of changes with doping and alloying. A doped cell is one arrangement in one shape of cell, either of which can decide the sign of a change. Undoped rutile TiO₂ is much too soft here. Its permittivity in r²SCAN+rVV10 is about 270 along a and 440 along c, against a measured 90 and 167 at room temperature, and 115 and 251 at 4 K (Samara and Peercy). So it probably turns polar too readily with strain or dopants. In PBEsol even the stress-free crystal distorts, by its vibration at (½, ½, ¼), which the real one doesn't."}], "members": [{"member": "n = 0", "note": "Its own record lists a doubt.", "r²SCAN+rVV10": 3.1, "PBEsol": 2.1, "LDA": 4.1}, {"member": "n = 1 in 16 formula units, Ti₁₄Al₂O₃₁", "note": "By formal charges, its ions' shifts give a polarisation in µC/cm² of 7.6 in r²SCAN+rVV10, 10.4 in PBEsol and 7.9 in the LDA. Its own record lists a doubt.", "r²SCAN+rVV10": 2.7, "PBEsol": 5.8, "LDA": 5.1}, {"member": "n = 1 in 8 formula units, Ti₆Al₂O₁₅", "note": "As the cell repeats, its added Al atoms form endless sheets of sites under 4.7 Å apart. By formal charges, its ions' shifts give a polarisation in µC/cm² of 12.4 in r²SCAN+rVV10, 13.7 in PBEsol and 11.5 in the LDA.", "r²SCAN+rVV10": 23.8, "PBEsol": 22.1, "LDA": 23.1}], "agreement": {"margin": 0.4, "all methods": {"on_each_member's_sign": {"agree": 3, "disagree": 0}, "on_each_pair's_order": {"agree": 2, "disagree": 0, "too_close_to_tell": 1}}, "PBEsol against r²SCAN+rVV10": {"on_each_member's_sign": {"agree": 3, "disagree": 0}, "on_each_pair's_order": {"agree": 2, "disagree": 0, "too_close_to_tell": 1}, "mean_difference": 0.133, "mean_absolute_difference_as_percent_of_the_mean_size": 19.6, "mean_absolute_difference_in_changes_between_members_as_percent_of_their_mean_size": 22.7}, "LDA against r²SCAN+rVV10": {"on_each_member's_sign": {"agree": 3, "disagree": 0}, "on_each_pair's_order": {"agree": 2, "disagree": 0, "too_close_to_tell": 1}, "mean_difference": 0.9, "mean_absolute_difference_as_percent_of_the_mean_size": 13.9, "mean_absolute_difference_in_changes_between_members_as_percent_of_their_mean_size": 14.7}}}, {"quantity": "the permittivity between fields of ±1 MV/cm normal to the film", "methods_and_checks": [{"for": ["n = 0"], "about": "DFT in VASP at 0 K, in small ordered cells, from structures that the learned potential PET-MAD proposed. Each functional has its own relaxations. Of the checks against measurements that bear on such cells, r²SCAN+rVV10 passed none and missed 1, as the members' records say."}, {"for": ["n = 1 in 16 formula units, Ti₁₄Al₂O₃₁", "n = 1 in 8 formula units, Ti₆Al₂O₁₅"], "about": "DFT in VASP at 0 K, in small ordered cells, from structures that the learned potential PET-MAD proposed. Each functional has its own relaxations. Of the checks against measurements that bear on such cells, r²SCAN+rVV10 passed none and missed 1, as the members' records say. A doped cell is one arrangement in one shape of cell, either of which can decide the sign of a change."}], "members": [{"member": "n = 0", "note": "Its own record lists a doubt.", "r²SCAN+rVV10": 273.0, "PBEsol": 366.0, "LDA": 238.0}, {"member": "n = 1 in 16 formula units, Ti₁₄Al₂O₃₁", "note": "The field switches it in PBEsol. Its own record lists a doubt.", "r²SCAN+rVV10": 187.0, "PBEsol": 235.0, "LDA": 175.0}, {"member": "n = 1 in 8 formula units, Ti₆Al₂O₁₅", "note": "As the cell repeats, its added Al atoms form endless sheets of sites under 4.7 Å apart.", "r²SCAN+rVV10": 58.1, "PBEsol": 65.8, "LDA": 58.0}], "agreement": {"margin": 7.1, "all methods": {"on_each_member's_sign": {"agree": 3, "disagree": 0}, "on_each_pair's_order": {"agree": 3, "disagree": 0}}, "PBEsol against r²SCAN+rVV10": {"on_each_member's_sign": {"agree": 3, "disagree": 0}, "on_each_pair's_order": {"agree": 3, "disagree": 0}, "mean_difference": 49.6, "mean_absolute_difference_as_percent_of_the_mean_size": 28.7, "mean_absolute_difference_in_changes_between_members_as_percent_of_their_mean_size": 39.7}, "LDA against r²SCAN+rVV10": {"on_each_member's_sign": {"agree": 3, "disagree": 0}, "on_each_pair's_order": {"agree": 3, "disagree": 0}, "mean_difference": -15.7, "mean_absolute_difference_as_percent_of_the_mean_size": 9.1, "mean_absolute_difference_in_changes_between_members_as_percent_of_their_mean_size": 16.2}}}, {"quantity": "the gap, in eV", "methods_and_checks": [{"for": ["n = 0"], "about": "DFT in VASP at 0 K, in small ordered cells, from structures that the learned potential PET-MAD proposed. Each functional has its own relaxations, but for the hybrids and any G₀W₀, which are on the r²SCAN+rVV10 structures. Of the checks against measurements that bear on such cells, HSE06 passed 1 and missed none, as the members' records say."}, {"for": ["n = 1 in 16 formula units, Ti₁₄Al₂O₃₁", "n = 1 in 8 formula units, Ti₆Al₂O₁₅"], "about": "DFT in VASP at 0 K, in small ordered cells, from structures that the learned potential PET-MAD proposed. Each functional has its own relaxations, but for the hybrids and any G₀W₀, which are on the r²SCAN+rVV10 structures. Of the checks against measurements that bear on such cells, HSE06 passed 1 and missed none, as the members' records say. A doped cell is one arrangement in one shape of cell, either of which can decide the sign of a change."}], "members": [{"member": "n = 0", "note": "Its own record lists a doubt.", "r²SCAN+rVV10": 2.21, "PBEsol": 1.87, "LDA": 1.84, "HSE06": 3.4, "dielectric-dependent hybrid": 3.0}, {"member": "n = 1 in 16 formula units, Ti₁₄Al₂O₃₁", "note": "Its own record lists a doubt.", "r²SCAN+rVV10": 2.31, "PBEsol": 2.01, "LDA": 1.93, "HSE06": 3.51, "dielectric-dependent hybrid": 3.3}, {"member": "n = 1 in 8 formula units, Ti₆Al₂O₁₅", "note": "As the cell repeats, its added Al atoms form endless sheets of sites under 4.7 Å apart.", "r²SCAN+rVV10": 2.57, "PBEsol": 2.17, "LDA": 2.14, "HSE06": 3.8, "dielectric-dependent hybrid": 3.78}], "agreement": {"margin": 0.02, "all methods": {"on_each_member's_sign": {"agree": 3, "disagree": 0}, "on_each_pair's_order": {"agree": 3, "disagree": 0}}, "PBEsol against r²SCAN+rVV10": {"on_each_member's_sign": {"agree": 3, "disagree": 0}, "on_each_pair's_order": {"agree": 3, "disagree": 0}, "mean_difference": -0.347, "mean_absolute_difference_as_percent_of_the_mean_size": 14.7, "mean_absolute_difference_in_changes_between_members_as_percent_of_their_mean_size": 27.8}, "LDA against r²SCAN+rVV10": {"on_each_member's_sign": {"agree": 3, "disagree": 0}, "on_each_pair's_order": {"agree": 3, "disagree": 0}, "mean_difference": -0.393, "mean_absolute_difference_as_percent_of_the_mean_size": 16.6, "mean_absolute_difference_in_changes_between_members_as_percent_of_their_mean_size": 16.7}, "HSE06 against r²SCAN+rVV10": {"on_each_member's_sign": {"agree": 3, "disagree": 0}, "on_each_pair's_order": {"agree": 3, "disagree": 0}, "mean_difference": 1.21, "mean_absolute_difference_as_percent_of_the_mean_size": 51.1, "mean_absolute_difference_in_changes_between_members_as_percent_of_their_mean_size": 11.1}, "dielectric-dependent hybrid against r²SCAN+rVV10": {"on_each_member's_sign": {"agree": 3, "disagree": 0}, "on_each_pair's_order": {"agree": 3, "disagree": 0}, "mean_difference": 0.997, "mean_absolute_difference_as_percent_of_the_mean_size": 42.2, "mean_absolute_difference_in_changes_between_members_as_percent_of_their_mean_size": 116.7}}}]}